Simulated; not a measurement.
{"formula": "Ba4Mn3ScO12", "space_group": "R-3m", "property": "relaxed structure and formation energy", "method": {"name": "r²SCAN+U (U = 1.7 eV on Mn)", "program": "dft", "known_error": "On oxides and halides with a U in our tests, it missed measured formation enthalpies by 0.03 eV per atom and volumes by 1% on average. Its competing phases and elements may have used any of our builds. Put on one zero, their energies agreed within 0.13 meV per atom in nine of ten, but about one magnetic run in fifty ended in another state."}, "notes": ["A learned potential took the relaxation's first steps, and DFT finished it. No distortion of lower symmetry was looked for, except any that an order of spins or orbitals brings, so the crystal may be unstable against one.", "The hull is built from a list of measured and predicted phases of these elements, in the same method. Most of those were relaxed by a learned potential and then loosely by DFT, which in a few left the potential's cell as it was.", "The energies of the metals with a U, and of O₂, F₂ and Cl₂, each have a shift that is fitted to measured formation enthalpies.", "The states at the Fermi level are averaged over about 0.1 eV.", "A label such as Ba1 counts that element's sites, in the structure's order.", "The formation energy is relative to bcc Ba, Mn's fitted energy, hcp Sc (ferromagnetic in r²SCAN, unlike the real metal; the moments lower that metal by about 40 meV per Sc atom) and O₂'s fitted energy.", "Our list of phases has no other structure of this formula, so none was compared.", "r²SCAN+U can choose the wrong magnetic order, or give one to a crystal that really has none."], "caution": "Some of these results are doubtful; see the notes after them.", "structure": {"cell": {"a": 5.736, "c": 27.969}, "sites": [["Ba", "6c", 0, 0, 0.2138], ["Ba", "6c", 0, 0, 0.3713], ["Mn", "3a", 0, 0, 0], ["Mn", "6c", 0, 0, 0.0903], ["Sc", "3b", 0, 0, 0.5], ["O", "18h", 0.1467, 0.8533, 0.9568], ["O", "18h", 0.1592, 0.8408, 0.1246]], "relaxed_in": "r²SCAN+U (U = 1.7 eV on Mn)", "before_relaxation": {"source": "a guess, made by putting other elements into another crystal's structure, and relaxing or resizing it with learned potentials", "space_group": "R-3m", "cell": {"a": 5.718, "c": 28.032}, "sites": [["Ba", "6c", 0, 0, 0.2144], ["Ba", "6c", 0, 0, 0.3714], ["Mn", "3a", 0, 0, 0], ["Mn", "6c", 0, 0, 0.0909], ["Sc", "3b", 0, 0, 0.5], ["O", "18h", 0.146, 0.854, 0.9574], ["O", "18h", 0.1592, 0.8408, 0.124]]}}, "values": {"formation_energy_eV_per_atom": -2.724, "energy_above_hull_meV_per_atom": 0, "band_gap_eV": 0.0, "states_at_fermi_level_per_eV_per_atom": 0.45, "unenhanced_sommerfeld_coefficient_mJ_per_K2_per_mol_of_atoms": 1.07, "density_g_per_cm3": 5.94, "volume_Å3_per_atom": 13.28, "magnetic_order": "antiferromagnetic", "kind_of_order_is_decided_in_this_method": false, "net_moment_μB_per_formula_unit": 0.0, "dimensions_of_bonding": 3, "is_polar": false, "nearest_neighbours_Å": {"Mn–O": 1.85, "Sc–O": 2.09, "Ba–O": 2.83}, "neighbours": {"Ba1": "12 O (3 at 2.83, 6 at 2.87 and 3 at 2.96 Å) [BaO₁₂ cuboctahedron]", "Ba2": "12 O (6 at 2.88, 3 at 2.93 and 3 at 2.98 Å) [BaO₁₂ anticuboctahedron]", "Mn1 and Mn2": "6 O at 1.85 to 1.96 Å [MnO₆ octahedron, angles 80 to 96°]", "Sc": "6 O at 2.09 Å [ScO₆ octahedron]", "O1": "2 Mn at 1.89 and 1.96 Å (82° apart) and 4 Ba (1 at 2.83, 2 at 2.88 and 1 at 2.93 Å)", "O2": "1 Mn at 1.85 Å, 1 Sc at 2.09 Å (Mn–O–Sc 177°) and 4 Ba (2 at 2.87, 1 at 2.96 and 1 at 2.98 Å)"}, "shortest_distances_of_other_pairs_Å": {"Mn–Mn": 2.52, "Ba–Mn": 3.41, "Ba–Sc": 3.56, "Ba–Ba": 3.94, "Mn–Sc": 3.94}, "lowest_mixture_of_other_formulas": [{"formula": "Ba6Mn5O16", "space_group": "Cmce", "share_of_atoms": 0.675, "formation_energy_eV_per_atom": -2.586, "structure_is_from": "the Materials Project"}, {"formula": "BaMnO3", "space_group": "P6_3mc", "share_of_atoms": 0.125, "formation_energy_eV_per_atom": -2.539, "structure_is_from": "the Materials Project"}, {"formula": "Sc2O3", "space_group": "Ia-3", "share_of_atoms": 0.125, "formation_energy_eV_per_atom": -3.946, "structure_is_from": "the Materials Project"}, {"formula": "BaO2", "space_group": "I4/mmm", "share_of_atoms": 0.075, "formation_energy_eV_per_atom": -2.186, "structure_is_from": "the Materials Project"}], "energy_above_that_mixture_meV_per_atom": -4}, "notes_on_the_results": {"notes": ["Through its 12 O, Ba1 shares faces with 7 Ba, 4 Mn and 3 Sc, and corners with 9 Ba and 3 Mn. Through its 12 O, Ba2 shares faces with 7 Ba, 6 Mn and 1 Sc, and corners with 9 Ba and 3 Mn. Through its 6 O, Mn1 shares faces with 6 Ba and 2 Mn, and corners with 6 Ba. Through its 6 O, Mn2 shares faces with 7 Ba and 1 Mn, and corners with 3 Ba and 3 Sc. Through its 6 O, Sc shares faces with 8 Ba, and corners with 6 Mn.", "The relaxed crystal is itself among the listed phases, one built by analogy with a form of Ba₄CeMn₃O₁₂.", "The magnetic order is undecided, since the lowest states are too close to rank with confidence.", "In its magnetic order, a distortion strains the crystal by up to 0.7% and shifts atoms by up to 0.02 Å, which is averaged out in the structure that is given.", "Occupations of the d shells' natural orbitals, out of 1 for each spin, with U = 1.7 eV on Mn: Mn1, majority 0.99 × 3, 0.49, 0.48 and minority 0.34 × 2, 0.14 × 3; Mn2, majority 0.99 × 2, 0.92, 0.49 × 2 and minority 0.34, 0.33, 0.16 × 2, 0.15.", "The electrons with a U may settle in several states, and this is the lowest that a search found in this cell.", "Its Fermi level lies less than 0.1 eV below a gap of about 2.6 eV, with 2 holes between them for every 40 atoms. A functional without exact exchange, or a high symmetry, can spread out a carrier that the real crystal traps.", "The crystal comes out as a metal with its U, which suits insulators: a U favours moments, and an order of charges or orbitals that would open a gap can be missed."]}, "run_times": {"relaxation_and_ground_state": ["The learned potential PET-OMat, first guess at the structure, which DFT may not use (20 atoms): 8 s on 4 vCPUs (Intel Xeon).", "r²SCAN+U single point, 11 runs (20 atoms): from 14 s to 51 s (both of those: 32 k-points, spin-polarised) on 4 vCPUs (AMD EPYC), summing to 5.7 min.", "r²SCAN+U single point, 37 runs (spin-polarised): from 9 s (20 atoms, 64 k-points, light settings) to 11 min (80 atoms, 256 k-points) on 16 vCPUs (AMD EPYC), summing to 40 min.", "r²SCAN+U search for the lowest filling of the orbitals, 2 runs (spin-polarised, light settings): 26 s (20 atoms, 16 k-points) and 33 s (40 atoms, 9 k-points) on 4 vCPUs (AMD EPYC).", "r²SCAN+U relaxation, 7 runs (spin-polarised): from 28 s (20 atoms, 196 k-points, 6 steps) to 9.2 min (80 atoms, 48 k-points, 8 steps) on 16 vCPUs (AMD EPYC), summing to 15 min.", "r²SCAN+U single point with band energies (40 atoms, 512 k-points, bands at 137 k-points, spin-polarised): 5.4 min on 16 vCPUs (AMD EPYC).", "Together these used 17 vCPU-hours."]}}